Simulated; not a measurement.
{"film": "amorphous La₂Si₂O₇", "guest": "La", "charge": "+3", "method": "Plane-wave PAW DFT in our DFT code, at Γ, in fixed periodic cells with one added atom of the guest. Many starts were proposed by a learned potential, and r²SCAN found every structure here, with a cutoff of 330 eV, coarse grids and a held total spin. Energies are single points at those structures, with a free spin and the program's search for lower electronic states, in r²SCAN, r²SCAN+rVV10 and PBEsol at 570 eV, and in HSE06 and DD-PBE0 at 510 eV. (The cutoffs are smooth, and the program's warnings quote their upper ends, 10% higher.) Another method may prefer another site, spin or path than r²SCAN's. DD-PBE0 is PBE0 with 1/ε∞ of exact exchange, here 0.31. A full shell with a wide gap was tested for a magnetic state only in r²SCAN. There is no spin–orbit coupling, and no thermal or zero-point term. A cell's highest filled and lowest empty Kohn–Sham levels are given where they lie at the guest, shifted for its images, which can put them outside the gap.", "cells": "The film is modelled by 6 periodic cells, with no surface, which were chosen from 8 for a low energy, a wide gap and few dangling bonds. First the learned potential PET-MAD-S 1.6 quenched them from the melt at a median rate of about 70 K/ps, with springs to keep hot anions from pairing. r²SCAN, in an earlier build of our DFT code, then aged each by keeping whichever of over 100 local disturbances lowered it, and r²SCAN+rVV10 relaxed it to zero stress. This record uses 2 of them.", "check_against_measurements": "This film and charge haven't been checked. In the method's main check, which it missed, singly charged ions' barriers in SiO₂ and As₂Se₃ were about a quarter too low. Six looser comparisons were from 56% too low to 31% too high, and four disputed or doubtful measurements were missed by factors of 2 to 9.", "known_errors": "Cells' barriers scatter by a median 21% of their mean. A missed chain leaves a barrier too high, and a missed site too low. Searched twice as hard from another seed, 11 barriers under 2.8 eV moved by a mean of 7% (37% at worst). Higher ones are usually too high: 11 moved by a mean of 12% (39% at worst), mostly downwards. The RPA, at r²SCAN's structures, differed from 113 full shells' barriers by a mean of 4%, and VASP's r²SCAN from 14 barriers by 1%. In cells four times as large, 9 barriers at charge +1 moved by a mean of 1.4%, and 3 other saddles weren't found again. Real films have rarer and deeper traps, and other defects, than a few small cells do.", "film_alone": {"atoms_in_a_cell": {"La": 20, "O": 70, "Si": 20}, "density_g_per_cm3": 4.71, "r²SCAN_permittivity_at_Γ_as_a_median_of_three_cells": {"static": 13.55, "optical": 3.24}, "gap_at_Γ_eV": {"r²SCAN": 4.78, "r²SCAN+rVV10": 4.72, "PBEsol": 4.19, "HSE06": 6.01, "DD-PBE0": 7.32}}, "definitions": "A cell's barrier is the highest top on the lowest chain of hops found that takes the guest from its lowest site to a site at least 10 Å away, and counts from the lowest site. The search, in r²SCAN, pulled the guest from the low sites in many directions, ran elastic bands between some of them, converged the saddles that mattered, and relaxed to both sides of each. The other methods were run only at the first site and r²SCAN's one or two highest tops, so they can miss their own highest. It's that atom's own barrier, with no field and no other defect. The charge is the whole cell's, and the barrier has no correction for its images. The film's strain energy is that of its atoms as they stand, with the guest taken away, over the untouched film. Its lasting change compares the last site with the first, each emptied and relaxed. Two of the film's atoms count as bonded up to 0.33 Å over their covalent radii's sum, unless both are Si, Ge, B or P and they share two or more N, O or C neighbours. A bond is listed as broken or made only if their distance also changes by over 0.5 Å, and a metal's contacts with metals, Si or Ge aren't listed.", "this_charge's_mean_energy_over_the_stablest_at_mid-gap_eV": {"r²SCAN": 0.0, "HSE06": 0.0}, "mean_barrier_eV": {"r²SCAN": 4.28, "r²SCAN+rVV10": 4.31, "PBEsol": 3.84, "HSE06": 4.17, "DD-PBE0": 4.22}, "methods_spread_percent_of_r²SCAN's": 11, "methods_agree_on_the_cells'_order": true, "rates": {"about": "log₁₀ of the rate a second of such a move, from each method's mean barrier, with an assumed prefactor of 10¹³ a second, no field, and the film and the charge unchanged. An error of 0.2 eV is 1.5 powers of ten at 400 °C.", "100 °C": {"r²SCAN": -44.8, "r²SCAN+rVV10": -45.2, "PBEsol": -38.9, "HSE06": -43.3, "DD-PBE0": -44.0, "r²SCAN's_slowest_and_fastest_cells": [-54.4, -35.3]}, "400 °C": {"r²SCAN": -19.0, "r²SCAN+rVV10": -19.3, "PBEsol": -15.7, "HSE06": -18.2, "DD-PBE0": -18.6, "r²SCAN's_slowest_and_fastest_cells": [-24.4, -13.8]}}, "by_cell": {"cell 1": {"search": "8 paths that a learned potential proposed, 422 pulls (12 of them drawing together atoms of the film that had lost a bond) and 10 bands met 247 sites and 52 converged saddles, in 25,859 force calls, of which the last 7,330 gained little or nothing.", "barrier_eV": {"r²SCAN": 3.57, "r²SCAN+rVV10": 3.59, "PBEsol": 3.18, "HSE06": 3.5, "DD-PBE0": 3.54}, "r²SCAN": {"lowest_site": {"film's_bonds_changed": {"broken": {"La–O": 17, "Si–O": 1}, "made": {"La–O": 19, "Si–O": 1}}, "neighbours_Å": "O 2.23, O 2.46, O 2.47, O 2.57, O 2.59, O 2.60, O 2.90", "guest's_Bader_charge_e": 2.2, "cell's_moment_μB": 0, "film's_strain_energy_eV": 5.05, "atoms_within_3.6_Å_of_the_guest_xyz": "O 1.78 0.24 1.31; O -0.63 -2.32 0.52; O 1.61 -0.78 -1.70; O -1.24 0.40 2.22; O -2.39 -0.79 -0.61; O -0.08 1.09 -2.36; O -2.02 2.08 -0.16; Si 1.10 0.13 -2.93; Si -2.21 -2.22 0.16"}, "highest_top": {"distance_from_the_lowest_site_Å": 7.4, "film's_bonds_changed_since_then": {"broken": {"La–O": 33, "Si–O": 1}, "made": {"La–O": 29, "Si–O": 1}}, "neighbours_Å": "O 2.24, O 2.28, O 2.53, O 2.67, O 2.81, O 2.99, O 3.02, O 3.15, La 3.59", "guest's_Bader_charge_e": 2.16, "cell's_moment_μB": 0, "lowest_empty_level": {"over_the_film's_valence_edge_eV": 3.31, "share_on_the_guest": 0.47}, "film's_strain_energy_eV": 6.17, "atoms_within_3.6_Å_of_the_guest_xyz": "O -0.14 1.10 -1.95; O -1.92 -1.14 -0.46; O -0.20 -2.30 1.04; O 0.72 2.57 0.08; O 0.72 -2.18 -1.63; Si 1.00 2.26 -1.51; O 2.34 1.33 -1.31; O 2.53 -0.42 1.60; Si -1.63 -2.55 0.29; O -2.52 1.83 -0.48; La -2.78 0.16 -2.25; La 0.66 -0.23 3.52"}, "hops": [{"top_eV": 1.64, "neighbours_at_the_top_Å": "O 2.29, O 2.44, O 2.48, O 2.50, O 2.55, O 2.71, O 2.87, O 3.07", "next_site_eV": 0.63, "neighbours_there_Å": "O 2.26, O 2.39, O 2.48, O 2.56, O 2.56, O 2.58, O 2.61", "guest_moves_Å": 0.5, "film's_largest_move_Å": 1.6}, {"top_eV": 2.87, "neighbours_at_the_top_Å": "O 2.37, O 2.38, O 2.44, O 2.52, O 2.52, O 2.58, O 2.90, O 2.91", "next_site_eV": 0.75, "neighbours_there_Å": "O 2.36, O 2.40, O 2.42, O 2.58, O 2.63, O 2.64, O 2.86, O 2.96", "guest_moves_Å": 3.7, "film's_largest_move_Å": 3.5, "lesser_sites_passed": 9}, {"top_eV": 2.4, "top_is": "the highest point of a pull or a band, as no saddle converged", "neighbours_at_the_top_Å": "O 2.38, O 2.45, O 2.47, O 2.49, O 2.59, O 2.62, O 2.72, O 2.98, La 3.18", "next_site_eV": 1.38, "neighbours_there_Å": "O 2.37, O 2.37, O 2.46, O 2.51, O 2.52, O 2.52, O 2.57", "guest_moves_Å": 0.8, "film's_largest_move_Å": 2.0, "lesser_sites_passed": 2}, {"top_eV": 3.57, "neighbours_at_the_top_Å": "O 2.24, O 2.28, O 2.53, O 2.67, O 2.81, O 2.99, O 3.02, O 3.15, La 3.59", "next_site_eV": 1.46, "neighbours_there_Å": "O 2.31, O 2.42, O 2.47, O 2.49, O 2.49, O 2.56", "guest_moves_Å": 4.7, "film's_largest_move_Å": 2.1, "lesser_sites_passed": 3}, {"top_eV": 3.09, "neighbours_at_the_top_Å": "O 2.17, O 2.45, O 2.47, O 2.56, O 2.69, O 2.82, O 3.00, O 3.02", "next_site_eV": 1.29, "neighbours_there_Å": "O 2.41, O 2.43, O 2.44, O 2.45, O 2.46, O 2.47, O 3.15, O 3.15, La 3.61", "guest_moves_Å": 0.2, "film's_largest_move_Å": 1.5, "lesser_sites_passed": 2}, {"top_eV": 3.28, "neighbours_at_the_top_Å": "O 2.33, O 2.35, O 2.46, O 2.52, O 2.68, O 2.86, O 2.88, O 3.04, O 3.15", "next_site_eV": 2.6, "neighbours_there_Å": "O 2.35, O 2.38, O 2.52, O 2.56, O 2.62, O 2.62, O 2.69, O 2.70", "guest_moves_Å": 2.2, "film's_largest_move_Å": 1.6}], "film's_bonds_changed_at_the_end": {"broken": {"La–O": 34, "Si–O": 1}, "made": {"La–O": 30, "Si–O": 1}}, "lasting_change_in_the_film_eV": -0.48}}, "cell 2": {"search": "6 paths that a learned potential proposed, 263 pulls and 8 bands met 204 sites and 34 converged saddles, in 18,230 force calls, of which the last 2,067 gained little or nothing.", "barrier_eV": {"r²SCAN+rVV10": 5.03, "PBEsol": 4.5, "HSE06": 4.84, "DD-PBE0": 4.91}, "r²SCAN": {"lowest_site": {"film's_bonds_changed": {"broken": {"La–O": 19}, "made": {"La–O": 23}}, "neighbours_Å": "O 2.30, O 2.41, O 2.44, O 2.45, O 2.50, O 2.66, O 2.71", "guest's_Bader_charge_e": 2.24, "cell's_moment_μB": 0, "film's_strain_energy_eV": 6.73, "atoms_within_3.6_Å_of_the_guest_xyz": "O 1.89 0.60 1.16; O 1.66 -1.02 -1.42; O -2.19 -1.07 -0.06; O 0.26 -2.06 1.30; O -0.44 2.30 -0.87; O -0.48 0.68 2.53; O -1.32 -0.24 -2.36; Si -2.44 -1.18 -1.65; O 1.27 1.70 -2.88; La 1.34 -0.91 3.20; Si 0.38 2.85 -2.16"}, "highest_top": {"distance_from_the_lowest_site_Å": 10.4, "film's_bonds_changed_since_then": {"broken": {"La–O": 40}, "made": {"La–O": 35}}, "neighbours_Å": "O 2.30, O 2.40, O 2.45, O 2.46, O 2.51, O 2.53", "guest's_Bader_charge_e": 2.19, "cell's_moment_μB": 0, "lowest_empty_level": {"over_the_film's_valence_edge_eV": 2.98, "share_on_the_guest": 0.34}, "film's_strain_energy_eV": 7.21, "atoms_within_3.6_Å_of_the_guest_xyz": "O 2.07 -0.71 0.71; O -1.93 0.68 1.25; O 0.09 1.61 -1.85; O -1.03 -1.66 -1.50; O 0.16 -1.02 2.29; O 1.75 -0.22 -1.81; Si 1.49 -1.83 1.78; Si 1.23 0.88 -2.85; O -2.40 1.66 -1.48; La -3.19 -0.89 -0.28; O -0.24 2.80 1.85; O 1.18 -3.10 0.83; Si -1.76 2.17 2.04; Si -1.19 2.53 -2.17; La 3.33 1.22 -0.32"}, "hops": [{"top_eV": 4.75, "top_is": "the highest point of a pull or a band, as no saddle converged", "neighbours_at_the_top_Å": "O 2.25, O 2.30, O 2.41, O 2.47, O 2.73, O 3.02, O 3.08, O 3.23", "next_site_eV": 2.67, "neighbours_there_Å": "O 2.21, O 2.42, O 2.50, O 2.54, O 2.59, O 2.77, O 2.98, O 3.04", "guest_moves_Å": 2.9, "film's_largest_move_Å": 2.6}, {"top_eV": 3.89, "top_is": "the highest point of a pull or a band, as no saddle converged", "neighbours_at_the_top_Å": "O 2.32, O 2.37, O 2.44, O 2.47, O 2.68, O 2.76, O 2.93", "next_site_eV": 2.45, "neighbours_there_Å": "O 2.29, O 2.34, O 2.37, O 2.44, O 2.71, O 2.71, O 2.80, O 3.09", "guest_moves_Å": 0.9, "film's_largest_move_Å": 0.4}, {"top_eV": 4.55, "neighbours_at_the_top_Å": "O 2.31, O 2.33, O 2.35, O 2.42, O 2.46, O 3.07", "next_site_eV": 1.87, "neighbours_there_Å": "O 2.36, O 2.39, O 2.43, O 2.61, O 2.67, O 2.67, O 2.78, O 3.02", "guest_moves_Å": 5.3, "film's_largest_move_Å": 3.6, "lesser_sites_passed": 7}, {"top_eV": 2.46, "top_is": "the highest point of a pull or a band, as no saddle converged", "neighbours_at_the_top_Å": "O 2.40, O 2.42, O 2.46, O 2.57, O 2.61, O 2.67, O 2.86, O 3.06, O 3.13", "next_site_eV": 0.76, "neighbours_there_Å": "O 2.35, O 2.44, O 2.52, O 2.52, O 2.52, O 2.53, O 2.94, O 3.23", "guest_moves_Å": 0.7, "film's_largest_move_Å": 2.2}, {"top_eV": 1.54, "neighbours_at_the_top_Å": "O 2.39, O 2.41, O 2.50, O 2.58, O 2.58, O 2.59, O 2.61, O 2.94", "next_site_eV": 0.39, "neighbours_there_Å": "O 2.34, O 2.35, O 2.42, O 2.42, O 2.49, O 2.60, O 3.04, O 3.15", "guest_moves_Å": 0.7, "film's_largest_move_Å": 1.9, "lesser_sites_passed": 2}, {"neighbours_at_the_top_Å": "O 2.30, O 2.40, O 2.45, O 2.46, O 2.51, O 2.53", "next_site_eV": 3.94, "neighbours_there_Å": "O 2.24, O 2.42, O 2.49, O 2.60, O 2.68, O 2.69, O 2.84, O 2.87", "guest_moves_Å": 3.7, "film's_largest_move_Å": 3.2, "lesser_sites_passed": 3}], "film's_bonds_changed_at_the_end": {"broken": {"La–O": 45}, "made": {"La–O": 38}}, "lasting_change_in_the_film_eV": -3.09}}}, "run_times": ["further relaxations at one charge, in r²SCAN at the searches' cutoff, in our DFT code, 2 runs (111 atoms): 3,254 to 3,728 s each on 8 vCPUs (Intel Xeon).", "a stretch of the search for hops, in r²SCAN at the searches' cutoff, in our DFT code, 10 runs (111 atoms): 4,373 to 8,462 s each on 16 vCPUs (AMD EPYC, AMD EPYC 9755, Intel Xeon, Intel Xeon 6975P-C).", "searches for saddles and their ends with a learned potential, and not DFT, 4 runs (111 atoms): 444 to 969 s each on one shared H100.", "saddles from proposed paths, in r²SCAN at the searches' cutoff, in our DFT code, 2 runs (111 atoms): 3,761 to 15,787 s each on 8 vCPUs (AMD EPYC, Intel Xeon).", "a stretch of the search for hops, in r²SCAN at the searches' cutoff, in our DFT code (111 atoms): 345 s on one H100.", "single points in r²SCAN, with the search for lower states, in our DFT code, 8 runs (110 to 111 atoms): 160 to 858 s each on 8 vCPUs (AMD EPYC 9755, Intel Xeon).", "single points in r²SCAN, then r²SCAN+rVV10, then PBEsol, with the search for lower states, in our DFT code, 4 runs (111 atoms): 78 to 187 s each on 8 vCPUs (AMD EPYC, AMD EPYC 9755, Intel Xeon, Intel Xeon 6975P-C).", "single points in HSE06, then DD-PBE0, with the search for lower states, in our DFT code, 4 runs (111 atoms): 15 to 24 s each on one H100.", "relaxations of the film with the guest taken out, in r²SCAN at the searches' cutoff, in our DFT code, 2 runs (110 atoms): 489 to 713 s each on 4 vCPUs (AMD EPYC 9755)."]}